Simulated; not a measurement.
{"formula": "BaC2O4·H2O", "space_group": "C2/m", "property": "elastic stiffness", "method": {"name": "r²SCAN, from the stresses under strains of about 1% with the atoms relaxed, at 0 K", "program": "dft", "known_error": "In our tests of r²SCAN on semiconductors and insulators without moments, the bulk modulus was typically 6% from the measured one (167 crystals), and the shear modulus 4%, mostly too high (57)."}, "notes": ["The constants are the independent ones, in Voigt's notation, with x along a and y in the plane of a and b.", "The first three moduli are a polycrystal's, as Hill's means of Reuss's and Voigt's bounds, and they give the sound speeds and the Debye temperature. The hydrostatic bulk modulus is a single crystal's, in the limit of zero pressure. The minimum conductivity is Cahill's estimate of what vibrations alone would carry in the same solid fully disordered, at high temperature, and isn't the crystal's.", "An elastically stable crystal can still have unstable vibrations.", "The remaining notes are on the crystal's structure and ground state.", "The gap in r²SCAN is typically 20 to 30% too narrow, by our tests."], "caution": "Some of these results are doubtful; see the notes after them.", "structure": {"cell": {"a": 10.147, "b": 7.929, "c": 6.897, "beta": 122.48}, "sites": [["Ba", "4i", 0.2172, 0, 0.3179], ["H", "8j", 0.0462, 0.3975, 0.828], ["C", "8j", 0.1385, 0.0989, 0.7619], ["O", "4i", 0.475, 0, 0.263], ["O", "8j", 0.0879, 0.1676, 0.8742], ["O", "8j", 0.1857, 0.1708, 0.6487]], "relaxed_in": "r²SCAN", "starting_structure": "a measured one, of the deuterated compound, from the Crystallography Open Database"}, "values": {"bulk_modulus_GPa": 45.1, "shear_modulus_GPa": 17.7, "young_modulus_GPa": 46.8, "poisson_ratio": 0.33, "elastically_stable": true, "elastic_constants_GPa": {"C11": 76.1, "C12": 25.1, "C13": 31.6, "C22": 129, "C23": 23.5, "C33": 65.9, "C44": 10.0, "C55": 24.5, "C66": 8.5, "C15": -11.8, "C25": -2.1, "C35": -9.9, "C46": -2.7}, "density_g_per_cm3": 3.45, "hydrostatic_bulk_modulus_GPa": 42.2, "bulk_modulus_bounds_GPa": [42.2, 48.0], "shear_modulus_bounds_GPa": [14.0, 21.3], "universal_anisotropy_index": 2.8, "bulk_over_shear_modulus": 2.55, "young_moduli_along_x_y_z_GPa": [57.1, 117, 50.2], "linear_compressibilities_along_x_y_z_per_TPa": [8.61, 4.23, 10.9], "longitudinal_sound_speed_km_per_s": 4.46, "transverse_sound_speed_km_per_s": 2.26, "mean_sound_speed_km_per_s": 2.53, "debye_temperature_K": 332, "minimum_lattice_thermal_conductivity_W_per_m_K": 0.97}, "ground_state": {"method": "r²SCAN", "program": "dft", "energy_above_hull_meV_per_atom": 46, "magnetic_order": "none"}, "notes_on_the_results": {"notes": ["The crystal is so anisotropic that its polycrystal's shear modulus, and what follows from that, is only a rough guide."]}, "run_times": {"this_property": ["r²SCAN relaxation in a fixed cell for the elastic constants, 9 runs (20 atoms, 80 k-points): from 9 s (4 steps) to 19 s (6 steps) on 16 vCPUs (AMD EPYC), summing to 2.1 min."]}}